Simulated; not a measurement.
{"fragment": "CH3CH2CH2CH", "formula": "C4H8", "face": "Ni₂Al₃(10-11)", "about": "Part of a network of reactions for the thermal atomic layer deposition of Ni2Al3 on itself. The slab was cut from the crystal at rev-vdW-DF2's lattice (a = 4.023, c = 4.895 Å), and is 8.5 Å thick, with its lowest 56% of atoms held and Al outermost. In rev-vdW-DF2 it had the lowest surface energy of 27 endings of 9 low-index faces that aren't polar, each in its smallest cell, at chemical potentials midway between those of the film's equilibria with its two neighbouring solids. In rev-vdW-DF2's tests of this slab with Cl, CO and an adatom, a finer k-mesh than the energies' moved an energy of adsorption by up to 0.01 eV (0.9%), a wider cell (where the site was the same) by 0.01 eV (0.9%), and more held layers by 0.04 eV (2.9%), where the percentages are of those energies' mean size.", "method": "Plane-wave PAW DFT. rev-vdW-DF2 made the structures and vibrations, from starts that learned potentials proposed, and r²SCAN+rVV10, optB88-vdW and RPBE are single points on those structures. optB88-vdW is close kin to rev-vdW-DF2, so their agreement shows little, and RPBE has no dispersion, so it binds large fragments too weakly. A star marks what is adsorbed. Each fragment is alone in its cell on a clean face, where a film that grows is crowded and rough. Energies are electronic, with no zero-point energy unless they say so. The slab is Al60Ni30, with its lowest 50 atoms held, in a cell of 1.21 nm² by 27.5 Å, with a dipole correction. Its k-mesh is 2×2 shifted for structures and 3×3 for energies, which are extrapolated from a Gaussian smearing of 0.2 eV. Each energy had a search for lower electronic states. rev-vdW-DF2's also tested for a magnet, and the other methods have spin only where it found one. Free molecules and solids were relaxed in rev-vdW-DF2 too, in cells and meshes of their own, and each method has one cutoff for them and the slab. Atoms count as bonded within 1.22 times the sum of their covalent radii plus 0.1 Å, and hollows of different stacking aren't told apart. Wavenumbers are with the slab held still, so by the reduced mass the stretch of a bond to one of its atoms is too low, by up to about half where that atom is much the lighter.", "search": "The learned potential PET-MAD relaxed 112 starts, which were made by docking it at random sites. It then tried 64 changes to the lowest. Another learned potential relaxed 144 more starts. DFT relaxed 5 of the proposed structures.", "known_errors": ["Against 9 binding energies of H, O and small molecules on Ru, Rh and Ir, derived from measurements, the mean absolute error was 0.33 eV (29% of the mean size) in rev-vdW-DF2, 0.49 (43%) in r²SCAN+rVV10, 0.33 (29%) in optB88-vdW and 0.29 (25%) in RPBE. In rev-vdW-DF2, all of them were too strong. RPBE's error is mostly that of NH₃ and two alkanes, which it binds too weakly or not at all. In rev-vdW-DF2, 7 differences between them of over 0.2 eV (0.61 on average) were 25% off, and 100% had the right sign. So rev-vdW-DF2 missed our pass mark (0.2 eV and 25%, with differences under 50% off and 85% right in sign). Trends between faces are barely tested. No measured case had a halogen, a precursor or a large ligand, or was on Mo or a compound.", "A random 75 early fragments were searched again, about three times as hard and from another seed. In rev-vdW-DF2 that found a state over 0.1 eV lower (3% of a mean formation energy) in 6 of them, by at most 0.8 eV. The larger ones among them had had about 50 to 65 starts on PET-MAD, where later ones have 112."], "first_starts_that_became_something_else_on_PET-MAD": {"cyclo[CH(CH3)CH2CH2]*": 1}, "formation_energy_eV": {"reaction": "4 CH4(g) → CH3CH2CH2CH* + 4 H2(g)", "rev-vdW-DF2": 2.03, "r²SCAN+rVV10": 2.37, "optB88-vdW": 1.93, "RPBE": 3.0, "range": "1.07 eV, 46% of their mean size (0.44 eV without RPBE)", "signs": "agree"}, "in_rev-vdW-DF2": {"bonded": "C to 2 Al", "bonds_to_the_slab_Å": {"C1–Al(s)": [2.03, 2.04]}, "own_bonds_Å": {"C1–C3": 1.52, "C3–C6": 1.53, "C6–C9": 1.53}, "bader_charge_e": -1.33, "bader_charges_e": {"C1": -1.25, "C3": 0.05, "C6": 0.05, "C9": 0.03}, "work_function_eV": {"clean": 3.87, "with_it": 3.95}, "largest_move_of_a_slab_atom_Å": 0.53, "wavenumbers_cm-1": "36 42 83 120 199 217 244 382 430 553 716 751 833 864 988 1006 1042 1072 1166 1224 1257 1276 1312 1360 1403 1431 1447 1453 2797 2875 2889 2895 2928 2937 2990 3004", "poses_and_their_eV_above_it_on_the_structures_mesh": [["C to 2 Al", 0.0], ["C to 2 Al", 0.22], ["C to 2 Al", 0.23]], "structure_Å": "C1 0.00 0.00 1.82; H2 0.95 0.29 2.31; C3 -1.10 -0.23 2.85; H4 -1.99 -0.67 2.35; H5 -0.78 -1.00 3.59; C6 -1.55 1.03 3.60; H7 -1.85 1.79 2.85; H8 -0.68 1.46 4.13; C9 -2.69 0.76 4.57; H10 -2.40 0.03 5.34; H11 -3.00 1.68 5.09; H12 -3.57 0.36 4.05; Al(s) 0.33 -1.32 0.31; Al(s) -0.36 1.28 0.26"}, "run_times": ["a search for a fragment's poses with the learned potential PET-MAD (102 atoms): 759 s on 16 vCPUs (AMD EPYC).", "relaxations with a learned potential, and not DFT (102 atoms): 18 s on one shared H100.", "rev-vdW-DF2 relaxation of a slab, 6 runs (90 to 102 atoms): 31 to 323 s each on 16 vCPUs (AMD EPYC, Intel Xeon).", "rev-vdW-DF2 single point on a slab, with a search for lower electronic states, 3 runs (90 to 102 atoms): 22 to 587 s each on 16 vCPUs (AMD EPYC, Intel Xeon).", "r²SCAN+rVV10 single point on a slab, with a search for lower electronic states, 2 runs (90 to 102 atoms): 209 to 212 s each on 16 vCPUs (Intel Xeon).", "optB88-vdW single point on a slab, with a search for lower electronic states, 2 runs (90 to 102 atoms): 123 to 186 s each on 16 vCPUs (Intel Xeon).", "RPBE single point on a slab, with a search for lower electronic states, 2 runs (90 to 102 atoms): 38 to 205 s each on 16 vCPUs (AMD EPYC, Intel Xeon).", "rev-vdW-DF2 force constants of an adsorbate by finite differences in the DFT code, 2 runs (102 atoms): 531 to 1,803 s each on 16 vCPUs (AMD EPYC, Intel Xeon)."]}